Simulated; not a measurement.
{"formula": "MnSn3Se4", "space_group": "Cmmm", "property": "magnetic moments under pressure", "method": {"name": "r²SCAN+rVV10, from cells of slightly less and more volume with the shape and atoms relaxed, at 0 K", "program": "dft", "known_error": "In our tests of r²SCAN on three strongly magnetic metals, the net moment's fall with pressure was within 12% of the measured one in two of them, but three times too small in YFe₂, and in 29 crystals whose d ln m/d ln V was 1 or more, another meta-GGA found no magnetic order in half, and typically differed by a factor of two in the rest."}, "notes": ["The remaining notes are on the crystal's structure and ground state.", "The ground state's two gaps alone don't show whether spin–orbit coupling has inverted the bands.", "r²SCAN+rVV10 can give a metal moments that are too large, or that the real one lacks, and can choose the wrong order."], "caution": "Some of these results are doubtful; see the notes after them.", "values": {"log_moment_slope_with_log_volume": 0.15, "hydrostatic_bulk_modulus_GPa": 59.2}, "structure": {"cell": {"a": 8.304, "b": 11.682, "c": 4.133}, "sites": [["Mn", "2a", 0, 0, 0], ["Sn", "2b", 0.5, 0, 0], ["Sn", "4f", 0.25, 0.25, 0.5], ["Se", "4h", 0.2286, 0, 0.5], ["Se", "4i", 0, 0.2377, 0]], "relaxed_in": "r²SCAN+rVV10", "starting_structure": "a calculated one from the Alexandria database"}, "ground_state": {"method": "r²SCAN+rVV10", "program": "dft", "energy_above_hull_meV_per_atom": 79, "magnetic_order": "antiferromagnetic"}, "notes_on_the_results": {"notes": ["With 2% less and more volume (steps of 0.02 in ln V), and the shape and atoms relaxed, in the same magnetic order, the pressure changes by +1.23 and −1.13 GPa, which is a bulk modulus of 59.2 GPa. Each 1% of volume changes a by 0.33%, b by 0.34% and c by 0.33%.", "The integral of the spin density's size, which is 0.61 μB per atom, changes by −0.31% when squeezed and by +0.29% when stretched, so d ln m/d ln V is 0.15.", "Spin–orbit coupling may invert the bands, and these values, which leave it out, could then be far off.", "The remaining notes are on the crystal's structure and ground state.", "The ground state's bands, in r²SCAN+rVV10, touch or overlap only slightly, and that functional can close a real gap."]}, "run_times": {"this_property": ["r²SCAN+rVV10 relaxation in a fixed cell, 7 runs (16 atoms, 216 k-points, spin-polarised): from 50 s (1 step) to 84 s (3 steps) on 16 vCPUs (AMD EPYC), summing to 7.5 min."]}}